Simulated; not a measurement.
{"formula": "Ti2ZnGa3", "space_group": "Cmmm", "property": "phonon-limited electrical resistivity", "method": {"name": "Harmonic phonons and their coupling to the electrons by linear response in r²SCAN, without spin–orbit coupling, and then the Boltzmann equation, whose result our own script scales to the converged plasma energy", "program": "dft", "known_error": "In our tests it gave 0.35 to 1.6 times the measured resistivities of 37 compounds, and typically 0.85 times."}, "notes": ["The mesh of phonons stands for a supercell 11 Å wide. The electrons' smearing of 0.4 eV, with which the phonons were calculated, can hide a weak charge-density wave. For the sums over the Fermi surface, the phonons and their coupling were interpolated onto a much denser mesh.", "The resistivity that is given without an axis is the inverse of the conductivity's mean over directions, the mean free path is a mean too, and the plasma energy a root mean square.", "In our tests on 20 superconductors, λ in r²SCAN was typically 1.5 times the value inferred from experiment."], "caution": "Some of these results are doubtful; see the notes after them.", "structure": {"cell": {"a": 3.792, "b": 12.101, "c": 3.967}, "sites": [["Ti", "4i", 0, 0.3421, 0], ["Zn", "2c", 0.5, 0, 0.5], ["Ga", "2a", 0, 0, 0], ["Ga", "4j", 0, 0.1731, 0.5]], "relaxed_in": "r²SCAN", "starting_structure": "a calculated one from the Alexandria database"}, "values": {"resistivity_300K_microohm_cm": 15, "resistivity_by_axis_300K_microohm_cm": {"a": 11, "b": 16, "c": 22}, "resistivity_rise_300K_percent_per_K": 0.38, "resistivity_77K_microohm_cm": 1.7, "resistivity_of_8nm_wire_along_best_of_three_axes_300K_microohm_cm": 22, "current_weighted_mean_free_path_300K_nm": 9.4, "drude_lifetime_300K_fs": 16, "electronic_thermal_conductivity_by_wiedemann_franz_300K_W_per_m_K": 49, "plasma_energy_eV": 4.5, "plasma_energy_by_axis_eV": {"a": 5.2, "b": 4.3, "c": 3.8}, "root_mean_square_fermi_speed_1e6_m_per_s": 0.52, "states_of_both_spins_at_fermi_level_per_eV_per_atom": 0.42, "electron_phonon_coupling_lambda": 0.25, "transport_electron_phonon_coupling": 0.27, "phonon_energy_below_which_half_of_the_transport_coupling_lies_meV": 22, "phonon_energy_below_which_half_of_the_resistivity_at_77K_lies_meV": 19}, "ground_state": {"method": "r²SCAN", "program": "dft", "energy_above_hull_meV_per_atom": 0, "magnetic_order": "none"}, "notes_on_the_results": {"notes": ["In μΩ cm, the resistivity is 1207 times the transport coupling, λ_tr, over the square of the plasma energy in eV, times 0.92 for how fully 300 K excites the phonons, and times 0.98 for the rest: the current favours the states that scatter least, and the bands change within kT of the Fermi level. The rise with temperature and the value at 77 K are by Ziman's formula, which at 77 K lay 10 to 80% above the full Boltzmann equation in our tests.", "The wire is a square one along a, the best of three directions at right angles, whose walls scatter every electron diffusely. Wires in other directions may differ: in our two tests on cubic metals, they gave up to 7% more in NiAl, and about twice as much in ReO₃.", "The mean free path isn't scaled to the converged plasma energy, and its convergence with the mesh for the Fermi surface wasn't checked. With an eighth of the points on the mesh for the Fermi surface, the resistivity comes out within 1%, and the wire's differs by under 1%. The full mesh's density of states is within 3% of the converged one. The phonons' own mesh wasn't refined. The phonons were calculated directly at none of the wavevectors that would double the primitive cell, so an instability there could be missed."]}, "run_times": {"this_property": ["r²SCAN single point, 2 runs (6 atoms): 4 s (120 k-points) and 9 s (972 k-points) on 4 vCPUs.", "r²SCAN relaxation (6 atoms, 400 k-points, 2 steps): 10 s on 4 vCPUs (Intel Xeon 6975P-C).", "r²SCAN DFPT electron–phonon coupling with its ground state, Boltzmann resistivity and Eliashberg equations (6 atoms, 405 k-points, 15-point q-mesh, 7,680-point fine k- and q-mesh): 9.2 min on 60 vCPUs (AMD EPYC).", "Together these used 9.3 vCPU-hours."]}}